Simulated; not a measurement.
{"formula": "Sc8Pd2Pt", "space_group": "C2/m", "property": "electric field gradients and quadrupole couplings", "method": {"name": "r²SCAN", "program": "our DFT code", "known_error": "These runs use our DFT code's usual PAW data, as the ground state did."}, "notes": ["The gradients are for atoms at rest. Vzz is the tensor's principal value of largest size. A coupling is the size of eQVzz/h, for the isotope's tabulated quadrupole moment Q (Stone, IAEA, INDC(NDS)-0833, 2021). A site's number counts its element's sites in the structure's order.", "Spin–orbit coupling is left out, which can move the gradients at and beside Pt. In our tests it moved some heavy elements' by next to nothing, and Bi's in Bi₂Se₃ by over half.", "We haven't compared a gradient at Pt with measurement, so the known error doesn't cover it.", "The gradients are those of the magnetic state, whose order, uneven filling of the orbitals or slight distortion can give a site a gradient or an asymmetry that the structure's symmetry forbids. Where it makes a site's atoms differ, the largest is given. An NQR line leaves out the hyperfine field of that order, which would split it."], "caution": "Some of these results are doubtful; see the notes after them.", "values": {"sites": {"Sc1": {"Vzz_1e21_V_per_m2": 3.31, "asymmetry": 0.7, "isotope": "45Sc", "quadrupole_coupling_size_MHz": 17.6, "highest_NQR_line_MHz": 3.58}, "Sc2": {"Vzz_1e21_V_per_m2": -2.15, "asymmetry": 0.21, "isotope": "45Sc", "quadrupole_coupling_size_MHz": 11.4, "highest_NQR_line_MHz": 2.44}, "Sc3": {"Vzz_1e21_V_per_m2": -1.93, "asymmetry": 0.53, "isotope": "45Sc", "quadrupole_coupling_size_MHz": 10.2, "highest_NQR_line_MHz": 2.13}, "Sc4": {"Vzz_1e21_V_per_m2": 2.53, "asymmetry": 0.17, "isotope": "45Sc", "quadrupole_coupling_size_MHz": 13.5, "highest_NQR_line_MHz": 2.88}, "Pd": {"Vzz_1e21_V_per_m2": -8.71, "asymmetry": 0.17, "isotope": "105Pd", "quadrupole_coupling_size_MHz": 139, "highest_NQR_line_MHz": 41.4}, "Pt": {"Vzz_1e21_V_per_m2": -9.71, "asymmetry": 0.38, "Vzz_axis": "along b"}}}, "structure": {"cell": {"a": 15.988, "b": 4.769, "c": 6.383, "beta": 108.53}, "sites": [["Sc", "4i", 0.0945, 0, 0.4492], ["Sc", "4i", 0.1673, 0, 0.9667], ["Sc", "4i", 0.302, 0, 0.6971], ["Sc", "4i", 0.4706, 0, 0.217], ["Pd", "4i", 0.3168, 0, 0.2992], ["Pt", "2a", 0, 0, 0]], "relaxed_in": "r²SCAN", "starting_structure": "a calculated one from the Alexandria database"}, "ground_state": {"method": "r²SCAN", "program": "our DFT code", "energy_above_hull_meV_per_atom": 27, "magnetic_order": "ferromagnetic", "kind_of_order_is_decided_in_this_method": false}, "notes_on_the_results": {"notes": ["By Löwdin's projections in our DFT code, Pt's d orbitals hold 8.96 electrons, and dxy + dx²−y² − (dxz + dyz)/2 − dz² is −0.02, with z along the axis of Vzz. These counts move charge from anions to cations, so they compare only between sites with like neighbours, and to about 0.03 electron. A positive imbalance makes Vzz more positive, but uneven p orbitals, which aren't counted, often outweigh it.", "The gradient at Pd and Pt is what is left of large parts that cancel. In our repeats of gradients over 0.3 × 10²¹ V/m² that passed our other checks, our DFT code's and VASP's sizes differed by over a quarter at 3 of 36 sites of Pd.", "At Sc1, Sc2, Sc3, Sc4 and Pd, a coarser mesh of k-points may change the gradient by up to a quarter, or by 0.04 × 10²¹ V/m² where it is small.", "The remaining notes are on the crystal's structure and ground state.", "The magnetic order is undecided, since the lowest states are too close to rank with confidence. DFT often gives a metal weak moments that the real one lacks, so this one's may not be real."]}, "run_times": {"this_property": ["Our DFT code, r²SCAN single point with electric field gradients (11 atoms, 972 k-points, spin-polarised): 2.2 min on 16 vCPUs (Intel Xeon).", "Our DFT code, r²SCAN single point with electric field gradients on a coarser k-mesh as a check (11 atoms, 432 k-points, spin-polarised): 2.2 min on 16 vCPUs (Intel Xeon).", "Our DFT code, r²SCAN single point (11 atoms, 432 k-points, spin-polarised): 60 s on 16 vCPUs (AMD EPYC).", "Together these used 85 vCPU-minutes."]}}